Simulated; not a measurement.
{"formula": "Ca3USc2As6", "space_group": "C2/m", "property": "orbital make-up of the electronic states", "method": {"name": "r²SCAN, with Löwdin's projections of the states", "program": "our DFT code", "known_error": "In our tests on 61 crystals, our DFT code and VASP agreed within 0.05 eV on a centre and 1 point on a share nine times in ten, but another choice of orbitals often changes a share by 10 to 60% of itself, and typically moves a centre by 0.1 eV, or by 0.3 for an early metal's d and 0.7 for a metal's p."}, "notes": ["Our DFT code projects the states on free atoms' orbitals, made orthogonal by Löwdin's method, and our own script averages over energy, so counts and shares are approximate.", "A shell's centre is the mean energy of the middle 80% of its filled states, over all its element's atoms, and its marks are the means around their 10% and 90% points. Its count includes its share of the bonds, so a formally empty shell has one too.", "Energies are from the valence-band top, and states are counted down to −12 eV, or −17 for U 6d, Sc 3d, As 4s and As 4p. A shell may have gaps between its marks, so its centre is a mean and needn't be a level. Weight in a distant band can pull a mark far out, and the centre too.", "In reality the 5f states of U are much changed by spin–orbit coupling and by correlation, which are left out, so their figures are only a rough guide.", "The shares of the highest filled and the lowest empty state are means over any states that are degenerate with them. Those within 0.3 eV can differ, since a flatter band nearby can outweigh that state.", "The rest of the states lies in shells that aren't named, such as most elements' outer s, or in no orbital, as between the atoms. Most metals' empty p shells aren't projected on, so their neighbours' counts and shares take in part of that weight.", "The empty d shell of Ca is projected on for the shares, and not for the counts.", "The d shells of Ca, U and Sc are wide enough to take in part of the neighbours' states, so their weight in the filled states can be too high.", "The remaining notes are on the crystal's structure and ground state.", "With spin–orbit coupling a gap in r²SCAN is usually too narrow, so it needn't be nearer the real one than the gap without."], "structure": {"cell": {"a": 6.987, "b": 12.097, "c": 7.165, "beta": 108.91}, "sites": [["Ca", "2a", 0, 0, 0], ["Ca", "4g", 0, 0.3318, 0], ["U", "2d", 0, 0.5, 0.5], ["Sc", "4h", 0, 0.1663, 0.5], ["As", "4i", 0.2453, 0, 0.7227], ["As", "8j", 0.2392, 0.3352, 0.7239]], "relaxed_in": "r²SCAN", "starting_structure": "a calculated one from the Alexandria database"}, "values": {"filled_shells": {"U 6d": {"electrons_per_atom": 3.0, "centre_eV": null, "lower_mark_eV": null, "upper_mark_eV": -1.1}, "U 5f": {"electrons_per_atom": 2.8, "centre_eV": -0.62, "lower_mark_eV": -1.7, "upper_mark_eV": -0.2}, "Sc 3d": {"electrons_per_atom": 1.7, "centre_eV": null, "lower_mark_eV": null, "upper_mark_eV": -0.6}, "As 4s": {"electrons_per_atom": 1.6, "centre_eV": -9.57, "lower_mark_eV": -10.2, "upper_mark_eV": -8.6}, "As 4p": {"electrons_per_atom": 4.2, "centre_eV": -1.51, "lower_mark_eV": -2.9, "upper_mark_eV": -0.4}}, "shares_within_0.3_eV_of_the_valence_band_top_percent": {"As 4p": 56, "U 5f": 29, "Ca 3d": 9, "Sc 3d": 3, "U 6d": 2, "the rest": 2}, "shares_within_0.3_eV_of_the_conduction_band_bottom_percent": {"U 5f": 92, "Sc 3d": 4, "Ca 3d": 2, "As 4p": 1, "U 6d": 1, "the rest": 1}, "shares_of_the_highest_filled_state_percent": {"U 5f": 62, "As 4p": 36, "Ca 3d": 1, "the rest": 1}, "shares_of_the_lowest_empty_state_percent": {"U 5f": 85, "Sc 3d": 6, "Ca 3d": 5, "U 6d": 2, "As 4p": 1, "the rest": 1}}, "ground_state": {"method": "r²SCAN", "program": "our DFT code", "energy_above_hull_meV_per_atom": 36, "magnetic_order": "none"}, "notes_on_the_results": {"notes": ["Part of U 6d lies far down, among the s bands, which pull its lower mark down to −9.7 eV, and can pull its centre too, which comes out at −3.28 eV, so neither is given as a value.", "Part of Sc 3d lies far down, among the s bands, which pull its lower mark down to −6.3 eV, and can pull its centre too, which comes out at −1.50 eV, so neither is given as a value.", "The remaining notes are on the crystal's structure and ground state.", "At its size, the gap in r²SCAN is typically 20 to 40% too narrow, by our tests, and can be under half the real one."]}, "run_times": {"this_property": ["Our DFT code, r²SCAN single point with density of states, 2 runs (12 atoms, 5×5×5 k-mesh, 800-point k-mesh for the density of states): 95 s each on 16 vCPUs (Intel Xeon).", "Of these, the runs added for the analysis of the shells (methods run: r²SCAN) used 25 vCPU-minutes.", "Of these, the runs added for the analysis of the band edges (methods run: r²SCAN) used 25 vCPU-minutes.", "A calculation may also rest on runs that weren't added for it."]}}